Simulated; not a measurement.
{"formula": "Cs2K2RuO4", "space_group": "C2/m", "property": "orbital make-up of the electronic states", "method": {"name": "r²SCAN, with Löwdin's projections of the states", "program": "our DFT code", "known_error": "In our tests on 61 crystals, our DFT code and VASP agreed within 0.05 eV on a centre and 1 point on a share nine times in ten, but another choice of orbitals often changes a share by 10 to 60% of itself, and typically moves a centre by 0.1 eV, or by 0.3 for an early metal's d and 0.7 for a metal's p."}, "notes": ["Our DFT code projects the states on free atoms' orbitals, made orthogonal by Löwdin's method, and our own script averages over energy, so counts and shares are approximate.", "A shell's centre is the mean energy of the middle 80% of its filled states, over all its element's atoms, and its marks are the means around their 10% and 90% points. Its count includes its share of the bonds, so a formally empty shell has one too.", "What a shell has below the lowest energy that is counted, as in the 2s bands of N, O and F, is left out, so its count can be short.", "Energies are from the valence-band top, and states are counted down to −12 eV, or −17 for Cs 5p and K 3p. A shell may have gaps between its marks, so its centre is a mean and needn't be a level. Weight in a distant band can pull a mark far out, and the centre too.", "The shares of the highest filled and the lowest empty state are means over any states that are degenerate with them. Those within 0.3 eV can differ, since a flatter band nearby can outweigh that state.", "The rest of the states lies in shells that aren't named, such as most elements' outer s, or in no orbital, as between the atoms. Most metals' empty p shells aren't projected on, so their neighbours' counts and shares take in part of that weight.", "The empty d shell of Cs isn't projected on, so the other atoms' shares take in part of that weight.", "These states are calculated without spin–orbit coupling, which would split Cs 5p.", "The remaining notes are on the crystal's structure and ground state.", "r²SCAN can choose the wrong magnetic order, or give one to a crystal that really has none."], "caution": "The crystal's structure or ground state is in some doubt; see the notes after the results.", "values": {"filled_shells": {"Cs 5p": {"electrons_per_atom": 5.9, "centre_eV": -8.62, "lower_mark_eV": -9.2, "upper_mark_eV": -7.9}, "K 3p": {"electrons_per_atom": 5.9, "centre_eV": -13.91, "lower_mark_eV": -14.1, "upper_mark_eV": -13.7}, "Ru 4d": {"electrons_per_atom": 6.0, "centre_eV": -3.16, "lower_mark_eV": -5.2, "upper_mark_eV": -0.2}, "O 2p": {"electrons_per_atom": 5.0, "centre_eV": -2.57, "lower_mark_eV": -4.9, "upper_mark_eV": -1.0}}, "shares_within_0.3_eV_of_the_valence_band_top_percent": {"O 2p": 52, "Ru 4d": 44, "the rest": 5}, "shares_within_0.3_eV_of_the_conduction_band_bottom_percent": {"Ru 4d": 47, "O 2p": 46, "the rest": 7}, "shares_of_the_highest_filled_state_percent": {"O 2p": 54, "Ru 4d": 42, "the rest": 4}, "shares_of_the_lowest_empty_state_percent": {"Ru 4d": 48, "O 2p": 43, "the rest": 9}}, "structure": {"cell": {"a": 10.307, "b": 6.506, "c": 6.175, "beta": 110.62}, "sites": [["Cs", "4i", 0.3856, 0, 0.1748], ["K", "4i", 0.1993, 0, 0.583], ["Ru", "2a", 0, 0, 0], ["O", "8j", 0.1115, 0.2053, 0.196]], "relaxed_in": "r²SCAN", "starting_structure": "a calculated one, made by putting other elements into a structure from the Materials Project or the Crystallography Open Database and relaxing it with the learned potential PET-OMat"}, "ground_state": {"method": "r²SCAN", "program": "our DFT code", "energy_above_hull_meV_per_atom": 7, "magnetic_order": "antiferromagnetic", "kind_of_order_is_decided_in_this_method": false}, "notes_on_the_results": {"notes": ["The highest energy at which Cs 5p holds most of the states is −8.05 eV, and the next band begins 2.45 eV above that. The highest energy at which K 3p holds most of the states is −13.65 eV, and the next band begins 4.35 eV above that.", "The remaining notes are on the crystal's structure and ground state.", "The magnetic order is undecided, since the lowest states are too close to rank with confidence.", "The gap depends on the order: in r²SCAN and on the same k-points, another state, with a net moment of 2.0 μB per formula unit, has a gap that is 0.12 eV narrower.", "Without a U, the gap in r²SCAN of a compound with moments on an open d shell can be several times too narrow.", "The ground state leaves out spin–orbit coupling, which is strong on Ru, and can change or remove the moments, and with them the order and any gap."]}, "run_times": {"this_property": ["Our DFT code, r²SCAN single point with density of states (18 atoms, 80 k-points, 560-point k-mesh for the density of states, spin-polarised): 2.8 min on 16 vCPUs (AMD EPYC)."]}}